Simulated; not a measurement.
{"formula": "Ba2MgScSe5", "space_group": "Cmc2_1", "property": "band gap", "method": {"name": "HSE06, without phonons or spin–orbit coupling", "program": "dft", "known_error": "In our tests HSE06 closed several narrow gaps, of up to 0.3 eV, and an optical one of 0.75 eV. A zero can also be false where the real crystal has a lower symmetry."}, "notes": ["The calculation keeps the crystal's symmetry, so it could miss a gap that needs orbitals or charges to order, or atoms to pair."], "values": {"band_gap_eV": 0.0}, "structure": {"cell": {"a": 4.264, "b": 18.18, "c": 13.02}, "sites": [["Ba", "4a", 0, 0.1123, 0], ["Ba", "4a", 0, 0.1329, 0.3775], ["Mg", "4a", 0, 0.4469, 0.2382], ["Sc", "4a", 0, 0.2077, 0.6738], ["Se", "4a", 0, 0.0579, 0.6343], ["Se", "4a", 0, 0.29, 0.04], ["Se", "4a", 0, 0.3099, 0.3124], ["Se", "4a", 0, 0.3521, 0.6843], ["Se", "4a", 0, 0.495, 0.9124]], "relaxed_in": "r²SCAN+rVV10", "starting_structure": "a calculated one from the Alexandria database"}, "ground_state": {"method": "r²SCAN+rVV10", "program": "dft", "energy_above_hull_meV_per_atom": 103, "band_gap_eV": 0.0, "magnetic_order": "none"}, "run_times": {"this_property": ["HSE06 single point with band energies (18 atoms, 40 k-points, bands at 7 k-points): 69 s on 32 vCPUs (AMD EPYC)."]}}